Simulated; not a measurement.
{"formula": "Nb2FeB2", "space_group": "P4/mbm", "property": "phonon-limited electrical resistivity", "method": {"name": "Harmonic phonons and their coupling to each spin's electrons by linear response in PBEsol, without spin–orbit coupling, and then the Boltzmann equation with the spins held in the ground state's order, whose result our own script scales to the converged plasma energies", "program": "dft", "known_error": "It leaves out magnons and disorder of the spins, and in our tests it gave 0.24 to 0.79 times the measured resistivities of seven magnets that are ordered at 300 K, and Fe's current a polarisation of 21%, against 77% measured in a film (arXiv:2412.20531)."}, "notes": ["The mesh of phonons stands for a supercell 12 Å wide.", "The resistivity that is given without an axis is the inverse of the conductivity's mean over directions, any mean free path is a mean too, and each plasma energy a root mean square.", "Magnons and disorder of the spins are left out. They add to the resistivity and mix the two spins' currents, the more so the nearer the ordering temperature is, which isn't calculated here.", "A magnet's phonons are interpolated plainly, with no correction from the mesh for the Fermi surface, which can put λ a fifth or more off.", "These numbers are for spins that are held in order, which can itself make directions differ. If the real crystal orders only below 300 K, or not at all, then at 300 K its current isn't polarised, and any disordered moments may scatter more than the phonons do.", "It's in PBEsol since we don't run r²SCAN's linear response on magnets.", "The remaining notes are on the crystal's structure and ground state.", "r²SCAN puts the magnetic metals Cr, Fe and Co too low in energy beside many of their compounds, so one that has been made can seem unstable, most of all where that element is among its competing phases.", "r²SCAN can give a metal moments that are too large, or that the real one lacks, and can choose the wrong order."], "caution": "Some of these results are doubtful; see the notes after them.", "values": {"resistivity_300K_microohm_cm": 37, "resistivity_by_axis_300K_microohm_cm": {"a": 36, "c": 38}, "current_weighted_mean_free_path_300K_nm": 4.9, "size_of_the_currents_spin_polarisation_percent": 0, "carriers_by_spin": {"each": {"plasma_energy_eV": 2.4, "states_at_fermi_level_per_eV_per_atom": 0.24, "electron_phonon_coupling_lambda": 0.38, "transport_electron_phonon_coupling": 0.42}}}, "structure": {"cell": {"a": 5.914, "c": 3.268}, "sites": [["Nb", "4g", 0.1812, 0.6812, 0], ["Fe", "2b", 0, 0, 0.5], ["B", "4h", 0.3925, 0.8925, 0.5]], "relaxed_in": "r²SCAN", "starting_structure": "a calculated one from the Materials Project"}, "ground_state": {"method": "r²SCAN", "program": "dft", "energy_above_hull_meV_per_atom": 19, "magnetic_order": "antiferromagnetic"}, "notes_on_the_results": {"notes": ["The values aren't for the structure given, but for the one to which it relaxes again in PBEsol, where its volume is 2.9% smaller. The moments within its atoms' spheres are 27% below the ground state's.", "The two spins conduct alike along every direction, so the current isn't polarised.", "Any mean free path isn't scaled to the converged plasma energies, and its convergence wasn't checked. With an eighth of the points on the mesh for the Fermi surface, the resistivity differs by up to 4%. For any spin that carries much of the current, the full mesh's density of states is within 3% of the converged one. The phonons' own mesh wasn't refined. At q = (0, 0, 0.5), q = (0.5, 0, 0) and q = (0.5, 0.5, 0.5) in the reciprocal axes of the cell that is given, where a distortion would double the primitive cell, the phonons are merely interpolated, so an instability there could be missed."]}, "run_times": {"this_property": ["PBEsol single point, 2 runs (10 atoms, spin-polarised): 7 s (72 k-points) and 21 s (784 k-points) on 4 vCPUs (AMD EPYC).", "PBEsol relaxation (10 atoms, 350 k-points, spin-polarised, 6 steps): 11 s on 16 vCPUs (AMD EPYC).", "PBEsol DFPT electron–phonon coupling with its ground state and Boltzmann resistivity (10 atoms, 324 k-points, 12-point q-mesh, 6,144-point fine k- and q-mesh, spin-polarised): 24 min on 60 vCPUs (Intel Xeon).", "Together these used 25 vCPU-hours."]}}